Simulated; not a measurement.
{"formula": "CaZnF4", "space_group": "I4_1/amd", "property": "elastic stiffness", "method": {"name": "r²SCAN, from the stresses under strains of about 1% with the atoms relaxed, at 0 K", "program": "dft", "known_error": "In our tests of r²SCAN on semiconductors and insulators without moments, the bulk modulus was typically 6% from the measured one (167 crystals), and the shear modulus 4%, mostly too high (57)."}, "notes": ["The constants are the independent ones, in Voigt's notation, with x along a and y in the plane of a and b.", "The first three moduli are a polycrystal's, as Hill's means of Reuss's and Voigt's bounds, and they give the sound speeds and the Debye temperature. The hydrostatic bulk modulus is a single crystal's, in the limit of zero pressure. The minimum conductivity is Cahill's estimate of what vibrations alone would carry in the same solid fully disordered, at high temperature, and isn't the crystal's.", "An elastically stable crystal can still have unstable vibrations.", "The remaining notes are on the crystal's structure and ground state.", "The gap of a halide in r²SCAN is typically 25 to 35% too narrow, by our tests."], "caution": "Some of these results are doubtful; see the notes after them.", "structure": {"origin_choice": 2, "cell": {"a": 7.161, "c": 6.854}, "sites": [["Ca", "4a", 0, 0.75, 0.125], ["Zn", "4b", 0, 0.25, 0.375], ["F", "16h", 0, 0.0639, 0.1788]], "relaxed_in": "r²SCAN", "starting_structure": "a calculated one from the Alexandria database"}, "values": {"bulk_modulus_GPa": 73.2, "shear_modulus_GPa": 15.0, "young_modulus_GPa": 42.1, "poisson_ratio": 0.4, "elastically_stable": true, "elastic_constants_GPa": {"C11": 126, "C12": 28.2, "C13": 52.4, "C33": 152, "C44": 19.0, "C66": 1.0}, "density_g_per_cm3": 3.43, "hydrostatic_bulk_modulus_GPa": 72.1, "bulk_modulus_bounds_GPa": [72.1, 74.4], "shear_modulus_bounds_GPa": [4.2, 25.8], "universal_anisotropy_index": 26, "bulk_over_shear_modulus": 4.88, "young_moduli_along_x_y_z_GPa": [107, 107, 117], "linear_compressibilities_along_x_y_z_per_TPa": [5.57, 5.57, 2.73], "longitudinal_sound_speed_km_per_s": 5.21, "transverse_sound_speed_km_per_s": 2.09, "mean_sound_speed_km_per_s": 2.37, "debye_temperature_K": 288, "minimum_lattice_thermal_conductivity_W_per_m_K": 0.87}, "ground_state": {"method": "r²SCAN", "program": "dft", "energy_above_hull_meV_per_atom": 79, "magnetic_order": "none"}, "notes_on_the_results": {"notes": ["The crystal is so anisotropic that its polycrystal's shear modulus, and what follows from that, is only a rough guide. The stiffness against the strain ε₆ is so near zero that a small error could make the crystal unstable.", "With so soft a strain, the shear modulus, and all that follows from that, is rough.", "The remaining notes are on the crystal's structure and ground state.", "Another structure of this formula, a measured one (COD 1529060) in space group I4_1/a, lies 66 meV per atom below the crystal."]}, "run_times": {"this_property": ["r²SCAN relaxation in a fixed cell for the elastic constants, 4 runs (12 atoms, 5×5×5 k-mesh): from 9 s to 14 s (both of those: 5 steps) on 16 vCPUs (AMD EPYC), summing to 44 s.", "r²SCAN relaxation in a fixed cell for the elastic constants (12 atoms, 5×5×5 k-mesh, 1 step): 11 s on 4 vCPUs (AMD EPYC).", "Together these used 12 vCPU-minutes."]}}